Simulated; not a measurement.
{"formula": "BaCuCr2O8", "space_group": "P-1", "property": "refractive index and optical absorption", "method": {"name": "r²SCAN by independent particles, moved to HSE06's gap, without excitons, local fields, phonons or spin–orbit coupling", "program": "dft", "known_error": "We have no test on magnets, and in our tests on 54 other crystals with direct gaps over 1.2 eV, it missed the refractive index measured below the gap by 3% on average."}, "notes": ["The onsets share the error of HSE06's gap. In our tests on nine magnetic oxides of copper, HSE06's gap was always wider than the measured one, by 1.4 eV on average.", "Coordinates of k are in the reciprocal axes of the conventional cell.", "The remaining notes are on the crystal's structure and ground state.", "r²SCAN can choose the wrong magnetic order, or give one to a crystal that really has none."], "caution": "Some of these results are doubtful; see the notes after them.", "values": {"refractive_index_at_long_wavelengths": 2.11, "electronic_permittivity": 4.47, "refractive_index_at_589_nm": 2.18, "refractive_index_at_589_nm_by_polarisation": {"at 32° from c": 2.11, "at 56° from b": 2.2, "at 26° from a": 2.24}, "birefringence_at_long_wavelengths": 0.111, "birefringence_at_589_nm": 0.13, "abbe_number": 21, "onset_of_direct_absorption_at_1_per_μm_eV": 3.24, "onset_above_band_gap_eV": 0.07, "onset_of_direct_absorption_at_10_per_μm_eV": 4.31, "direct_absorption_at_589_nm_per_μm": 0, "efficiency_of_an_ideal_solar_cell_0.5_μm_thick_by_direct_absorption_percent": 1.8}, "structure": {"cell": {"a": 4.948, "b": 4.98, "c": 7.794, "alpha": 88.6, "beta": 71.89, "gamma": 62.12}, "sites": [["Ba", "1a", 0, 0, 0], ["Cu", "1g", 0, 0.5, 0.5], ["Cr", "2i", 0.4981, 0.2602, 0.729], ["O", "2i", 0.1445, 0.748, 0.3394], ["O", "2i", 0.2219, 0.5356, 0.6579], ["O", "2i", 0.3587, 0.3293, 0.953], ["O", "2i", 0.4634, 0.0714, 0.3232]], "relaxed_in": "r²SCAN", "starting_structure": "a calculated one from the Alexandria database"}, "ground_state": {"method": "r²SCAN", "program": "dft", "energy_above_hull_meV_per_atom": 36, "magnetic_order": "ferromagnetic", "kind_of_order_is_decided_in_this_method": false}, "notes_on_the_results": {"notes": ["Every transition is moved up by 2.22 eV, which makes the least direct gap 3.19 eV, as in HSE06. That is also its band gap, to within 0.02 eV.", "The transition across r²SCAN's least direct gap, at the zone-boundary point k = (0, 0.5, 0), is forbidden or nearly so: its Kane energy 2|p|²/m is under 0.01 eV. No transition at that point up to 3.0 eV higher has a mean Kane energy of 1 eV.", "Some polarisation reaches 1 per μm at 3.20 eV, but from 3.67 to 4.14 eV none does, and only at 4.25 eV do they all. The first polarisation lies at 12° from b and the last at 11° from c, 85° apart. In between, the strongest absorption falls back to 0.00 per μm, at 3.81 eV.", "Sunlight (AM1.5G) offers 1.1 mA/cm² above the band gap of 3.17 eV, of which a film 500 nm thick on a mirror, with no reflection at its front, absorbs 0.7. With only the radiative loss of a perfect absorber with that gap, a film's efficiency would be 1.8%. That is as uncertain as the absorption near the edge.", "The shift exceeds the gap that it corrects, so the strength of the absorption near the edge is uncertain. Where that absorption is strong, the index is uncertain too, even at long wavelengths. In a magnet one shift for all transitions is crude, and those within an ion's own shell, which colour many such crystals, are missing.", "A weaker band lies below the main absorption, and the onset at 1 per μm may be either's.", "The remaining notes are on the crystal's structure and ground state.", "The crystal's relaxation began in space group R-3 with 12 atoms in the primitive cell, and didn't keep that symmetry.", "Without a U, the gap in r²SCAN of a compound with moments on an open d shell can be several times too narrow."]}, "run_times": {"this_property": ["HSE06 single point with band energies (12 atoms, 60 k-points, bands at 7 k-points, spin-polarised): 29 s on 16 vCPUs (AMD EPYC).", "r²SCAN single point with independent-particle optics, 2 runs (12 atoms, 256 k-points, spin-polarised): 45 s (1 k-point for the optics, 31 empty bands) and 5.7 min (51 empty bands) on 16 vCPUs (AMD EPYC).", "Together these used 1.8 vCPU-hours."]}}